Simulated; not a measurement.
{"formula": "SrCaNiF6", "space_group": "P-31c", "property": "dielectric response", "method": {"name": "r²SCAN+U (U = 2.4 eV on Ni) finite displacements for the vibrations and the Born charges, by forces and Berry phases, and HSE06 perturbation theory for the electronic permittivity, at 0 K, in its magnetic order", "program": "dft", "known_error": "In our tests of this method on magnetic insulators in which HSE06 gave a value, most of them with a U, the electronic permittivity was typically 5% from the measured one (12 crystals, whose mean errors reached 10%), and the static one typically 7% (15, many measured at room temperature, whose mean errors reached 21%)."}, "notes": ["Perturbation theory here doesn't take r²SCAN with spin, so the electronic permittivity is HSE06's, on the same structure.", "The indices and the reflectance, at normal incidence, hold well below the gap and above the vibrations, and the polarisability is by Clausius and Mossotti's relation. A single permittivity is a mean over directions, and the single index and the reflectance follow from the mean electronic permittivity. The principal indices are listed lowest first, and the birefringence is their spread.", "Tensors have x along a and y in the plane of a and b, and a Born tensor is that of the atom at its site's listed position, with a row for each direction of the field.", "The listed frequencies are harmonic, at Γ and transverse, with each degenerate set given once. Stability away from Γ wasn't calculated.", "The remaining notes are on the crystal's structure and ground state.", "In our tests on five chlorides and bromides, the gap in r²SCAN with a U was up to 1.5 eV too narrow. We have tested no fluoride, whose gap may be several eV too narrow.", "r²SCAN+U can choose the wrong magnetic order, or give one to a crystal that really has none."], "caution": "The crystal's structure or ground state is in some doubt; see the notes after the results.", "values": {"static_permittivity": 7.95, "electronic_permittivity": 2.06, "ionic_permittivity": 5.89, "refractive_index": 1.43, "principal_refractive_indices": [1.417, 1.443, 1.443], "birefringence": 0.025, "reflectance_below_the_gap": 0.032, "electronic_polarisability_Å3_per_formula_unit": 8.56, "static_permittivity_tensor": [[5.84, 0, 0], [0, 5.84, 0], [0, 0, 12.2]], "electronic_permittivity_tensor": [[2.08, 0, 0], [0, 2.08, 0], [0, 0, 2.01]], "born_charges_e": [{"site": "Sr", "mean": 2.46, "tensor": [[2.4, -0.03, 0], [0.03, 2.4, 0], [0, 0, 2.59]]}, {"site": "Ca", "mean": 2.29, "tensor": [[2.47, 0, 0], [0, 2.47, 0], [0, 0, 1.93]]}, {"site": "Ni", "mean": 1.99, "tensor": [[2.07, 0, 0], [0, 2.07, 0], [0, 0, 1.82]]}, {"site": "F", "mean": -1.12, "tensor": [[-1.13, -0.1, 0.1], [-0.08, -1.18, -0.36], [0.11, -0.36, -1.06]]}], "infrared_active_frequencies_cm-1": [58, 96, 122, 152, 160, 192, 227, 253, 288, 318, 333, 348, 369, 388], "permittivity_that_each_adds": [2.85, 0.18, 0.14, 0.84, 0.03, 0.11, 0.05, 0.0, 0.03, 0.0, 0.06, 1.2, 0.41, 0.01], "other_optical_frequencies_cm-1": [90, 93, 126, 128, 157, 195, 204, 218, 218, 254, 291, 317, 335, 355, 362, 370, 392, 443, 448, 474], "highest_polar_longitudinal_frequency_cm-1": 489}, "structure": {"cell": {"a": 5.57, "c": 10.249}, "sites": [["Sr", "2b", 0, 0, 0], ["Ca", "2c", "1/3", "2/3", 0.25], ["Ni", "2d", "2/3", "1/3", 0.25], ["F", "12i", 0.0311, 0.3689, 0.6397]], "relaxed_in": "r²SCAN+U (U = 2.4 eV on Ni)", "starting_structure": "a calculated one from the Alexandria database"}, "ground_state": {"method": "r²SCAN+U", "program": "dft", "energy_above_hull_meV_per_atom": 71, "magnetic_order": "ferromagnetic", "kind_of_order_is_decided_in_this_method": false}, "notes_on_the_results": {"notes": ["Of the 5.89 that the ions add to the mean permittivity, 2.85 comes from the vibration at 58 cm⁻¹ (kinetic energy 64% F and 22% Sr), 1.20 from that at 348 cm⁻¹ (61% F, 22% Ca and 16% Ni) and 0.84 from that at 152 cm⁻¹ (58% Sr and 34% F). The polar vibrations' mean frequency, weighted by what each adds and taken over inverse squares, is 79 cm⁻¹.", "The lowest optical vibration's kinetic energy is 64% F and 22% Sr, and the highest one's 66% F, 19% Ni and 15% Ca.", "The structure's symmetry forbids piezoelectricity.", "For comparison, the crystal was relaxed again and calculated wholly in PBEsol, with a U of 6.2 eV on Ni. Its volume there is 0.7% smaller. Its gap on the k-mesh is then 5.62 eV. That gives a mean electronic permittivity of 2.23 and a static one of 7.63, with the lowest vibration at 67 cm⁻¹. That relaxation, and any run in PBEsol with phonons or Berry phases, count in this record's times, but not in its values.", "The remaining notes are on the crystal's structure and ground state.", "The magnetic order is undecided, since the lowest states are too close to rank with confidence."]}, "run_times": {"this_property": ["r²SCAN+U finite-difference Γ-point phonons with their ground state (18 atoms, 48 k-points, spin-polarised): 3.2 min on 16 vCPUs (Intel Xeon).", "r²SCAN+U single point with Berry-phase polarisation (18 atoms, 48 k-points, spin-polarised): 20 s on 4 vCPUs (Intel Xeon).", "r²SCAN+U single point with Berry-phase polarisation, 9 runs (18 atoms, 48 k-points, spin-polarised): 20 to 40 s each on 16 vCPUs (Intel Xeon), summing to 3.8 min.", "HSE06 single point (18 atoms, 12 k-points, spin-polarised): 30 s on 16 vCPUs (Intel Xeon).", "HSE06 DFPT permittivity and Born charges with their ground state (18 atoms, 12 k-points, further k-points of its own for the field's response, spin-polarised): 4.6 min on 16 vCPUs (Intel Xeon).", "PBEsol+U single point, 2 runs (18 atoms, spin-polarised): 16 s (48 k-points) and 45 s (196 k-points) on 4 vCPUs (Intel Xeon).", "PBEsol+U relaxation (18 atoms, 48 k-points, spin-polarised, 5 steps): 10 s on 16 vCPUs (Intel Xeon).", "PBEsol+U single point with band energies, 3 runs (18 atoms, 196 k-points, spin-polarised): from 15 s (bands at 21 k-points) to 18 s (bands at 33 k-points) on 16 vCPUs (Intel Xeon), summing to 50 s.", "PBEsol+U DFPT Γ-point phonons, permittivity and Born charges with their ground state (18 atoms, 48 k-points, further k-points of its own for the field's response, spin-polarised): 87 s on 16 vCPUs (Intel Xeon).", "Together these used 4.0 vCPU-hours."]}}